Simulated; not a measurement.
{"formula": "BaCo12B6", "space_group": "R-3m", "property": "Bader charges", "method": {"name": "r²SCAN, with Bader's analysis of the density", "program": "our DFT code", "known_error": "In our tests on over 100 crystals, our DFT code's and VASP's mean charges of an element differed by 0.01 e in the median, and by about 0.3 e at most, in perchlorates, where our DFT code's match a calculation with all the electrons."}, "notes": ["Sites are numbered by element in the order of the structure's list, and are given only where an element's atoms differ by 0.05 e or more.", "A Bader charge is not an oxidation state: in a salt it's usually smaller, and in an alloy it also counts how the atoms share the space.", "Our own script averages the atoms' charges, and gives any maximum of the density on a bond between two like atoms of a non-metal or metalloid to those atoms.", "Electrons between the atoms, as in an electride, count as an atom's unless the density has a maximum there.", "The remaining notes are on the crystal's structure and ground state.", "r²SCAN puts the magnetic metals Cr, Fe and Co too low in energy beside many of their compounds, so one that has been made can seem unstable, most of all where that element is among its competing phases.", "r²SCAN can give a metal moments that are too large, or that the real one lacks, and can choose the wrong order."], "values": {"mean_charges_e": {"Ba": 1.22, "Co": 0.1, "B": -0.4}, "charges_of_unlike_sites_e": {"Co1": 0.05, "Co2": 0.14}, "mean_basin_volumes_Å3": {"Ba": 20.8, "Co": 10.4, "B": 8.1}}, "structure": {"cell": {"a": 9.502, "c": 7.466}, "sites": [["Ba", "3a", 0, 0, 0], ["Co", "18g", 0.3655, 0, 0.5], ["Co", "18h", 0.0936, 0.9064, 0.3749], ["B", "18h", 0.1449, 0.8551, 0.6272]], "relaxed_in": "r²SCAN", "starting_structure": "a guess, made by putting other elements into another crystal's structure, and relaxing or resizing it with learned potentials"}, "ground_state": {"method": "r²SCAN", "program": "our DFT code", "energy_above_hull_meV_per_atom": 53, "magnetic_order": "ferromagnetic"}, "run_times": {"this_property": ["Our DFT code, r²SCAN single point with Bader charges (19 atoms, 8×8×8 k-mesh, spin-polarised): 51 s on 16 vCPUs (AMD EPYC)."]}}